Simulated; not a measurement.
{"formula": "Rb3Th2NpN6", "space_group": "C2/m", "property": "effective masses", "method": {"name": "r²SCAN without spin–orbit coupling or phonons, as the bare bands' conductivity masses, averaged over each edge's carriers at 300 K", "program": "The DFT code and BoltzTraP2 26.3.1"}, "notes": ["A carrier's mass is the harmonic mean over directions.", "The distance to the next band is the least at one k-point, among the states within 0.1 eV of the edge.", "A density-of-states mass gives the effective density of states at 300 K, and can lie under the conductivity mass where a band isn't parabolic.", "Values are capped at 50 mₑ. A heavier mass is only rough, and the interpolation's noise can make it far too light.", "In reality an actinide's 5f bands are much changed by spin–orbit coupling and by correlation, which are left out, so the figures for any edge that is made of them are only a rough guide.", "Coordinates of k are in the reciprocal axes of the conventional cell.", "The remaining notes are on the crystal's structure and ground state.", "With spin–orbit coupling a gap in r²SCAN is usually too narrow, so it needn't be nearer the real one than the gap without."], "caution": "Some of these results are doubtful; see the notes after them.", "structure": {"cell": {"a": 6.3, "b": 10.906, "c": 7.054, "beta": 107.26}, "sites": [["Rb", "2a", 0, 0, 0], ["Rb", "4g", 0, 0.3362, 0], ["Th", "4h", 0, 0.1666, 0.5], ["Np", "2d", 0, 0.5, 0.5], ["N", "4i", 0.2523, 0, 0.6569], ["N", "8j", 0.2014, 0.3508, 0.6562]], "relaxed_in": "r²SCAN", "starting_structure": "a calculated one from the Alexandria database"}, "values": {"electron_mass_mₑ": "over 50", "electron_masses_by_direction_mₑ": {"at 6° from [101]": 31, "at 13° from [10−1]": "over 50", "along b": "over 50"}, "electron_density_of_states_mass_mₑ": 28, "effective_density_of_conduction_states_at_300_K_per_cm3": 3.8e+21, "conduction_bottom_at": "zone-boundary point k = (0, 0, 0.5)", "distance_to_the_next_conduction_band_eV": 0.44, "hole_mass_mₑ": 1.5, "hole_masses_by_direction_mₑ": {"along b": 1.0, "along a": 1.1, "normal to the ab plane": "over 50"}, "hole_density_of_states_mass_mₑ": 3.3, "effective_density_of_valence_states_at_300_K_per_cm3": 1.5e+20, "valence_top_at": "zone-boundary point k = (0, 0, 0.5)", "distance_to_the_next_valence_band_eV": 0.54}, "ground_state": {"method": "r²SCAN", "program": "dft", "energy_above_hull_meV_per_atom": 67, "magnetic_order": "none"}, "notes_on_the_results": {"notes": ["Electrons, whose edge lies at the zone-boundary point k = (0, 0, 0.5): 31.0 mₑ at 6° from [101], 170 at 13° from [10−1] and 340 along b, with a harmonic mean of 73. Their density-of-states mass, with all bands and valleys, is 28.2 mₑ. At the edge's own wavevector, the next band lies 0.60 eV higher. Among the states within 0.1 eV of the edge, that vertical distance falls to about 0.44 eV.", "Holes, whose edge lies at the zone-boundary point k = (0, 0, 0.5): 1.00 mₑ along b, 1.07 along a and 51 normal to the ab plane, with a harmonic mean of 1.54. Their density-of-states mass, with all bands and valleys, is 3.25 mₑ. At the edge's own wavevector, the next band lies 0.73 eV lower. Among the states within 0.1 eV of the edge, that vertical distance falls to about 0.54 eV.", "The gap of these bands, 0.82 eV, is well under HSE06's with spin–orbit coupling, 1.82, so their edges may be other states than the real ones, or have other shapes.", "The remaining notes are on the crystal's structure and ground state.", "At its size, the gap in r²SCAN is typically 20 to 40% too narrow, by our tests, and can be under half the real one."], "on_the_method": {"known_error": "We have no test on bands as narrow as its electrons', whose masses depend strongly on the functional, and whose real carriers often hop as small polarons."}}, "run_times": {"this_property": ["r²SCAN single point with band energies, 5 runs (12 atoms, 100 k-points): from 22 s (bands at 257 k-points) to 30 s (bands at 293 k-points) on 16 vCPUs (Intel Xeon), summing to 2.2 min.", "BoltzTraP2, band interpolation and Boltzmann transport (12 atoms, 4 bands, 595 irreducible k-points): 8 s on 4 vCPUs (AMD EPYC).", "Together these used 35 vCPU-minutes."]}}